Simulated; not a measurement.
{"formula": "La6WO12", "space_group": "R-3", "property": "point defect", "of": {"defect": "La vacancy"}, "method": {"name": "HSE06 supercell at one k-point, with the atoms held where r²SCAN left them after a search in PBEsol, and corrected for its size", "program": "VASP 6.6.1, with our DFT code for the band gap and the permittivities, and pydefect 0.10.1 for the correction", "known_error": "This sort of defect wasn't checked systematically, but donors' levels deeper than 0.1 eV were 0.3 eV from measured ones on average, and anion vacancies' 0.5 eV; it binds localised holes less deeply than our study in r²SCAN, by up to 2 eV in the widest gaps."}, "notes": ["Charges from +3 to −3 were calculated, in a supercell of 57 atoms whose images lie 9.9 Å apart. There, at one mean-value k-point, away from Γ, VASP relaxed 64 defect structures with PBEsol, and then, with r²SCAN, the best at each charge that the defect held. A relaxation stops, often at its first step in the second functional, once it is predicted to gain under 4 meV more in the first or 8 meV in the second, and that gain is counted. One that runs out of steps may have up to 50 meV left. The size correction (after Kumagai and Oba) uses a static permittivity of 20 to 29 by axis.", "At a charge of −1 or above, the vacancy's holes can bond the anions around it in many ways. So further starting structures brought those anions together, or moved one towards the empty site. The most promising new structures, if any, were also relaxed in r²SCAN, and count where it finds them clearly lower. A still lower one isn't ruled out.", "Only the nearest neighbours are listed, so longer bonds may be left out.", "The remaining notes are on the crystal's structure and ground state.", "In a wide-gap oxide of Ti, V, Nb, Ta, Mo or W, the gap in r²SCAN is typically 0 to 15% below the measured edge of absorption, by our tests."], "caution": "Some of these results are doubtful; see the notes after them.", "structure": {"cell": {"a": 10.305, "c": 9.935}, "sites": [["La", "18f", 0.0477, 0.7916, 0.6487], ["W", "3a", 0, 0, 0], ["O", "18f", 0.0372, 0.8095, 0.4045], ["O", "18f", 0.04, 0.8649, 0.8937]], "relaxed_in": "r²SCAN", "starting_structure": "a calculated one from the Alexandria database"}, "values": {"host_band_gap_eV": 4.57, "stable_charges": null, "transition_levels": [{"charges": "+3/+2", "above_valence_band_eV": 1.13, "below_conduction_band_eV": 3.44}, {"charges": "+2/0", "above_valence_band_eV": null, "below_conduction_band_eV": null}, {"charges": "0/-1", "above_valence_band_eV": null, "below_conduction_band_eV": null}, {"charges": "-1/-3", "above_valence_band_eV": null, "below_conduction_band_eV": null}]}, "ground_state": {"method": "r²SCAN", "program": "our DFT code", "energy_above_hull_meV_per_atom": 0, "magnetic_order": "none"}, "notes_on_the_results": {"notes": ["VASP then ran HSE06 on seven of the defect's structures and on the perfect cell, with the atoms held. Those are the states that were stable in r²SCAN or might become so, and the hybrid hasn't tested any other charge. The valence-band top is the perfect cell's highest level, moved by r²SCAN's step from its k-point to the true top, and the gap of 4.6 eV is HSE06's by our DFT code. These values leave out spin–orbit coupling, which narrows the ground state's gap by 0.10 eV.", "The study in r²SCAN has these doubts. The closed shell at a charge of −1 came out unstable beside a stable open one, from whose structure it wasn't started. So a lower form or spin of it may have been missed, and its energy and levels aren't settled. With the Fermi level at the valence-band top, W on La's site and a distant vacancy of W together cost 1.6 eV less, so there this vacancy may turn into such a pair. By this method a hole also traps itself in the perfect crystal, by 0.69 eV, so no more than the rest of its depth binds it to the defect. The hybrid ran only on its structures, so a level beside a charge of −1 isn't settled here either.", "At a charge of +1 it was run only without spin, between two states that have spin. So a lower state there may have been missed, and the level that skips it isn't settled.", "As the Fermi level rises through the gap, the defect's charge seems to go from +3 to +2, then 0, then −1, then −3. (+3/+2) lies 1.13 eV above the valence-band top and 3.44 eV below the conduction-band bottom. (+2/0) isn't settled, and came out 1.24 eV above the valence-band top and 3.33 eV below the conduction-band bottom. It takes more than one electron at once, but there the charge +1 lies 0.02 eV higher, so near that a negative U isn't shown. (0/−1) isn't settled, and came out 1.62 eV above the valence-band top and 2.95 eV below the conduction-band bottom. (−1/−3) isn't settled, and came out 1.68 eV above the valence-band top and 2.89 eV below the conduction-band bottom. It takes more than one electron at once (negative U), and there the charge −2 lies 0.43 eV higher.", "Counting from the valence-band top, the study from r²SCAN's energies, in the same gap, has (+3/+2) at 0.77 eV; (+2/0) at 1.32 eV; (0/−2) unsettled at 1.33 eV; (−2/−3) at 2.03 eV. That study's energy at a charge of −2 isn't plain r²SCAN's, whose self-interaction tends to spread a carrier. The trapped hole's energy is taken from its orbital, as calculated in the same structure without that carrier. Not all of that study's levels are settled.", "At a charge of −3, its 7 nearest O (at first 2.33 to 2.77 Å away) move by 0.1 to 0.5 Å outwards. At a charge of −1, one O atom nearby moves 2.5 Å, and then has 1 O at 1.51 Å. At a charge of 0, with one unpaired electron and 96% of the atoms' spin on two O, one O atom nearby moves 1.0 Å towards the site, and then has 1 O at 1.34 Å, while one other O atom moves 0.7 Å towards the site. At a charge of +2, with one unpaired electron and 83% of the atoms' spin on three O, one O atom nearby moves 1.0 Å, and then has 1 O at 1.41 Å, while 3 other O atoms move 0.6 to 0.9 Å towards the site, and 4 atoms have between them formed 2 O–O bonds of 1.42 Å. At a charge of +3, one O atom nearby moves 1.9 Å towards the site, and then has 2 O at 1.44 to 1.49 Å, while one other O atom moves 1.0 Å towards the site, and 4 atoms have between them formed 3 O–O bonds of 1.44 to 1.49 Å.", "At a charge of +2, HSE06 leaves a force of 1.9 eV/Å, net of any in the perfect cell, on an atom, so that state might gain up to some tenths of an eV by relaxing. With self-interaction taken out, the study in r²SCAN traps a hole 2.03 eV from the valence-band top, at a charge of −2. Methods can differ by half an eV or more on such a carrier, even on one structure.", "In the study in r²SCAN, the last hole at a charge of +3 is bound hardly more deeply, if at all, than one that traps itself in the perfect crystal, which gains 0.69 eV with its self-interaction avoided. So it may belong or pass to the host, and that charge may not be stable. In such a compound of W, HSE06's gap may be too wide as well as too narrow, and the levels' depths err with it."]}, "run_times": {"this_property": ["Our DFT code, r²SCAN single point (19 atoms, 54 k-points): 10 s on 4 vCPUs (AMD EPYC).", "Our DFT code, HSE06 single point with band energies (19 atoms, 3×3×3 k-mesh, bands at 3 k-points): 98 s on 16 vCPUs (AMD EPYC).", "Our DFT code, r²SCAN single point with band energies (19 atoms, 81 k-points, bands at 4 k-points): 17 s on 4 vCPUs (AMD EPYC).", "Our DFT code, r²SCAN DFPT Γ-point phonons, permittivity and Born charges with their ground state (19 atoms, 54 k-points, further k-points of its own for the field's response): 55 s on 16 vCPUs (AMD EPYC).", "pydefect, finite-size charge corrections, 83 runs: 2 to 5 s each on 4 vCPUs, summing to 3.5 min.", "Its runs, timed or not, include those on the perfect crystal, and the semilocal search for the defect's structures."]}}